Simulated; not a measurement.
{"formula": "Ti6NbZn", "space_group": "P4/mmm", "property": "plasma frequency and Fermi velocity", "method": {"name": "r²SCAN", "program": "The DFT code and BoltzTraP2 26.3.1", "known_error": "In our tests on 28 metals, its plasma frequencies missed the measured ones by 13% in the median and were mostly too high, most of all in the magnets Fe and FeSn, at 1.7 and 2.6 times the measured."}, "notes": ["BoltzTraP2 interpolated the bands from 3332 irreducible k-points. The sums over the Fermi surface are at 300 K, without spin–orbit coupling. The plasma frequency is Drude's, unscreened. All electrons are taken to have one mean free path λ, which isn't calculated. Correlations that make electrons heavier are left out.", "These are the figures of the magnetic order that is given, and can change much with that order.", "The remaining notes are on the crystal's structure and ground state.", "r²SCAN can give a metal moments that are too large, or that the real one lacks, and can choose the wrong order."], "values": {"plasma_frequency_eV": 2.64, "rms_fermi_velocity_1e5_m_per_s": 1.99, "resistivity_times_mean_free_path_1e-16_ohm_m2": 15.1, "lowest_plasma_frequency_eV": 2.57, "highest_plasma_frequency_eV": 2.67, "resistivity_times_mean_free_path_along_best_axis_1e-16_ohm_m2": 14.7, "resistivity_times_mean_free_path_along_worst_axis_1e-16_ohm_m2": 16.2}, "structure": {"cell": {"a": 4.043, "c": 8.297}, "sites": [["Ti", "1a", 0, 0, 0], ["Ti", "1b", 0, 0, 0.5], ["Ti", "4i", 0, 0.5, 0.254], ["Nb", "1c", 0.5, 0.5, 0], ["Zn", "1d", 0.5, 0.5, 0.5]], "relaxed_in": "r²SCAN", "starting_structure": "a calculated one from the Alexandria database"}, "ground_state": {"method": "r²SCAN", "program": "dft", "energy_above_hull_meV_per_atom": 69, "magnetic_order": "antiferromagnetic"}, "notes_on_the_results": {"notes": ["The plasma frequency is 2.67 eV in the ab plane and 2.57 along c, with a root mean square of 2.64. On their own k-mesh, these sums have 1.14 states per eV and atom at the Fermi level.", "The resistivity times λ is 14.7 × 10⁻¹⁶ Ω m² in the ab plane and 16.2 along c, with a harmonic mean of 15.1."]}, "run_times": {"this_property": ["r²SCAN single point with band energies, 18 runs (16 atoms, 360 k-points, spin-polarised): from 49 s (bands at 39 k-points) to 2.5 min (bands at 416 k-points) on 16 vCPUs, summing to 30 min.", "BoltzTraP2, band interpolation and Boltzmann transport, 5 runs (16 atoms): from 5 s (26 bands, 39 irreducible k-points) to 24 s (28 bands, 1,248 irreducible k-points) on 4 vCPUs (AMD EPYC), summing to 48 s.", "BoltzTraP2, band interpolation and Boltzmann transport (16 atoms, 28 bands, 3,332 irreducible k-points): 84 s on 32 vCPUs (AMD EPYC).", "Together these used 8.7 vCPU-hours."]}}